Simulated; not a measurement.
{"property": "how strain changes a point defect's energies", "host": "rock-salt ZrN", "formula": "ZrN", "defect": "Cu on a site of Zr", "symbol": "Cu_Zr", "method": "Plane-wave PAW DFT, in a supercell of 128 sites with 6×6×6 k-points, Methfessel–Paxton smearing of 0.2 eV and the defect's own symmetry, at 0 K and without vibrations, dispersion or spin–orbit coupling. It started on that site and was rattled and relaxed, and no other site was searched. PBEsol relaxed the atoms to 0.005 eV/Å without strain, and to 0.01 at each strain of the series. r²SCAN and RPBE each moved the atoms again, without strain. Each method has its own lattice and elastic constants, and its cutoff's middle is 510 eV in PBEsol, 570 eV in r²SCAN and 510 eV in RPBE. Each relaxed cell was searched for lower electronic states of that symmetry. A strained one starts from the unstrained structure and magnetic order, so another form may come lower under strain. Dipoles come from the stress less the perfect supercell's, averaged over the defect's own symmetry.", "known_error": "On about 4×4×4 k-points the main method (PBEsol, or RPBE in Fe, Co and Ni) missed 63 measured volumes of solutes and vacancies in elemental metals by just over 25% of their mean size on average, with every clear sign right, which narrowly fails a mark that was set beforehand. It was worst in iron and for both vacancies that were checked, whose contractions came out about twice the measured ones. No compound was checked. The series' departures from straight lines depend on the k-mesh, and are unsure.", "definitions": "Strain and stress are positive in tension. The conventional cell's a lies along x and its b in the plane of x and y, and tensors are listed as xx, yy, zz, yz, xz and xy. The elastic dipole is minus the formation energy's slope in the strain, with the atoms' chemical potentials fixed. The relaxation volume is that energy's slope in the pressure, where 1 Å³ is 6.24 meV/GPa. It's the crystal's change of volume at a fixed number of sites. An atom's listed neighbours are only its nearest, and may leave out bonds that are over about a tenth longer. Under biaxial strain the crystal is a film on the named plane with a free face, and under uniaxial stress a bar along the named direction with free sides, both by linear elasticity.", "notes": [], "host_crystal": {"space_group": "Fm-3m", "a_b_c_Å": {"PBEsol": [4.552, 4.552, 4.552], "r²SCAN": [4.586, 4.586, 4.586], "RPBE": [4.619, 4.619, 4.619]}, "volume_per_atom_Å3": {"PBEsol": 11.79, "r²SCAN": 12.06, "RPBE": 12.32}, "bulk_modulus_GPa": {"PBEsol": 269, "r²SCAN": 262, "RPBE": 237}, "elastic_constants_in_PBEsol_GPa": {"C11": 582, "C12": 112, "C44": 124}}, "structure_in_PBEsol": {"point_group_within_0.04_Å": "3m", "in_words": "One Cu has 3 N at 2.08 Å, and lies 0.50 Å from a site of Zr, which in the perfect crystal has 6 neighbours at a mean 2.28 Å.", "nearest_atoms_Å": ["Cu 0.00 0.00 0.00", "N 0.29 2.04 0.29", "N 0.29 -0.29 -2.04", "N -2.04 -0.29 0.29"]}, "Bader_charges_and_volumes_in_PBEsol": "Cu +0.57 e and 10.8 Å³; the perfect host's N -1.87 e and 12.0 Å³; the perfect host's Zr +1.87 e and 11.6 Å³", "elastic_dipole_eV": {"PBEsol": [-2.2, -2.2, -2.2, -0.6, 0.6, -0.6], "r²SCAN": [-2.3, -2.3, -2.3, -0.5, 0.5, -0.5], "RPBE": [-1.4, -1.4, -1.4, -0.5, 0.5, -0.5]}, "relaxation_volume_Å3": {"PBEsol": -1.3, "r²SCAN": -1.4, "RPBE": -1.0}, "slopes_of_the_formation_energy": {"meV_per_%_of_biaxial_strain": {"(0 0 1)": {"PBEsol": 36, "r²SCAN": 37, "RPBE": 22}}, "meV_per_%_of_strain_under_uniaxial_stress": {"[1 0 0]": {"PBEsol": 15, "r²SCAN": 15, "RPBE": 9}}}, "agreement_of_the_methods": "Each of the defect's volumes and slopes has 3 methods. Of the 3 that aren't close to zero, they agree on every sign, and their range is a median 39% of the largest size.", "series_in_PBEsol": {"hydrostatic_pressure": {"volume_change_%": [-1.5, 0.0, 1.5], "pressure_GPa": [4.17, 0.0, -3.89], "defect": {"change_in_formation_energy_meV": [-38, 0, 28], "mean_distance_from_Cu_to_its_3_nearest_N_Å": [2.079, 2.078, 2.077]}}, "biaxial_strain_on_(0 0 1)": {"strain_%": [-2.0, -1.0, 0.0, 1.0, 2.0], "stress_GPa": [-14.84, -6.95, 0.0, 6.1, 11.43], "volume_change_per_unit_strain": 1.61, "defect": {"change_in_formation_energy_meV": [-161, -58, 0, 14, -7], "mean_distance_from_Cu_to_its_3_nearest_N_Å": [2.102, 2.084, 2.078, 2.081, 2.091]}}, "uniaxial_stress_along_[1 0 0]": {"strain_%": [-1.0, 0.0, 1.0], "stress_GPa": [-5.77, 0.0, 5.15], "volume_change_per_unit_strain": 0.68, "defect": {"change_in_formation_energy_meV": [-29, 0, 4], "mean_distance_from_Cu_to_its_3_nearest_N_Å": [2.082, 2.078, 2.08]}}}, "run_times": ["PBEsol relaxation, in the DFT code (128 atoms): 76 s on 32 vCPUs (AMD EPYC).", "PBEsol relaxation and search for lower states of the perfect supercell, in the DFT code (128 atoms): 114 s on 32 vCPUs (Intel Xeon).", "PBEsol relaxation and search for lower states, in the DFT code (128 atoms): 679 s on 32 vCPUs (AMD EPYC).", "PBEsol relaxations and searches for lower states under strain of the perfect supercell, in the DFT code, 3 runs (128 atoms): 236 to 870 s each on 32 vCPUs (AMD EPYC, Intel Xeon).", "PBEsol relaxations and searches for lower states under strain, in the DFT code, in which at least one calculation stopped for want of memory, 3 runs (128 atoms): 942 to 1,803 s each on 32 vCPUs (AMD EPYC, Intel Xeon).", "PBEsol relaxations and searches for lower states under strain, in the DFT code, 3 runs (128 atoms): 1,122 to 6,071 s each on 32 vCPUs (AMD EPYC).", "r²SCAN relaxation and search for lower states of the perfect supercell, in the DFT code (128 atoms): 167 s on 32 vCPUs (Intel Xeon).", "r²SCAN relaxation and search for lower states, in the DFT code (128 atoms): 1,321 s on 32 vCPUs (AMD EPYC 9755).", "RPBE relaxation and search for lower states of the perfect supercell, in the DFT code (128 atoms): 165 s on 32 vCPUs (Intel Xeon).", "RPBE relaxation and search for lower states, in the DFT code, in which at least one calculation stopped for want of memory (128 atoms): 956 s on 32 vCPUs (AMD EPYC 9755).", "RPBE relaxation and search for lower states, in the DFT code (128 atoms): 617 s on 32 vCPUs (AMD EPYC)."]}